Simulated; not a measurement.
{"formula": "PbTe", "space_group": "Fm-3m", "property": "the optical frequencies, with the atoms that move in each", "method": {"name": "lattice dynamics at Γ, starting from the crystal as relaxed in r²SCAN+rVV10", "program": "our DFT code", "run_in": "r²SCAN+rVV10", "as_run": ["Our DFT code calculated the vibrations at Γ from displacements in r²SCAN+rVV10, for the relaxed crystal."], "in_general": "The harmonic frequencies at the zone centre of the primitive cell are calculated in the ground state's own method and magnetic order, for a metal or an insulator. They leave out the longitudinal shift, anharmonicity and the rest of the zone, so they can't show that a crystal is stable. Against 15 or more crystals' measurements, r²SCAN's and HSE06's highest frequency was typically 2 or 3% off, more if soft. Our DFT code gives the force constants, or VASP the forces on displaced atoms, from which our own scripts take them. The scripts impose the crystal's symmetry and the acoustic sum rule, and find the modes."}, "notes": ["Our DFT code calculated the vibrations at Γ from displacements in r²SCAN+rVV10, for the relaxed crystal."], "values": {"lowest_optical_vibration_at_Γ_in_cm⁻¹": 35, "highest_vibration_at_Γ_without_the_longitudinal_shift_in_cm⁻¹": 35}, "structure": {"cell": {"a": 6.492}, "sites": [["Pb", "4a", 0, 0, 0], ["Te", "4b", 0.5, 0.5, 0.5]], "relaxed_in": "r²SCAN+rVV10", "starting_structure": "a measured one from the Crystallography Open Database"}, "notes_on_the_results": {"notes": ["Optical vibrations at Γ in cm⁻¹: 35 (×3). Its kinetic energy is 62% Te and 38% Pb. In a polar crystal these are the transverse frequencies.", "Each element's frequency in cm⁻¹, if one of its atoms moved in every primitive cell, all in step, with the other atoms held, as a root mean square over sites and directions: Pb 21 and Te 27. The root mean square of all the frequencies at Γ, with the three acoustic ones as zero, is 25 cm⁻¹."]}, "run_times": {"this_calculation": ["Our DFT code, r²SCAN+rVV10 finite-difference Γ-point phonons with their ground state (2 atoms, 7×7×7 k-mesh): 39 s on 4 vCPUs (Intel Xeon).", "Our DFT code, r²SCAN+rVV10 finite-difference Γ-point phonons with their ground state (2 atoms, 11×11×11 k-mesh): 8 s on 16 vCPUs (Intel Xeon).", "Together these used 4.7 vCPU-minutes."]}}